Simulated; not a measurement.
{"formula": "Ta2Mn3Ni", "space_group": "R-3m", "property": "magnetic ordering temperature, exchange couplings and magnons", "method": {"name": "r²SCAN linear response, with a classical Monte Carlo", "program": "The DFT code and UppASD 6.0.2"}, "notes": ["The spins are turned slightly, with all the electrons free to relax, and the energy is mapped on E = −Σ J e·e over pairs of unit vectors, so a positive J favours parallel spins.", "The model leaves out anisotropy, which can hold a collinear order against a small gain.", "The Curie–Weiss temperature is much rougher than an ordering temperature, and can have the wrong sign where couplings compete.", "A coupling's neighbours are the number of such pairs that an atom of its first site has, on average.", "The values leave out spin–orbit coupling.", "The remaining notes are on the crystal's structure and ground state.", "r²SCAN can give a metal moments that are too large, or that the real one lacks, and can choose the wrong order."], "caution": "Some of these results are doubtful; see the notes after them.", "values": {"neel_temperature_K": null, "mean_field_temperature_K": null, "curie_weiss_temperature_K": -129, "model_keeps_the_order": false, "magnon_bandwidth_meV": null, "mean_spins_with_what_they_induce_μB": {"Mn": 2.08}, "chief_couplings": [{"pair": "Mn–Mn", "distance_Å": 2.47, "neighbours": 1.33, "spins": "parallel", "J_meV": -91.3}, {"pair": "Mn–Mn", "distance_Å": 2.47, "neighbours": 2.67, "spins": "opposed", "J_meV": -8.7}, {"pair": "Mn–Mn", "distance_Å": 4.22, "neighbours": 2.67, "spins": "parallel", "J_meV": 17.8}, {"pair": "Mn–Mn", "distance_Å": 4.22, "neighbours": 1.33, "spins": "opposed", "J_meV": 2.1}, {"pair": "Mn–Mn", "distance_Å": 4.27, "neighbours": 1.33, "spins": "parallel", "J_meV": 8.8}, {"pair": "Mn–Mn", "distance_Å": 4.27, "neighbours": 2.67, "spins": "opposed", "J_meV": -1.5}, {"pair": "Mn–Mn", "distance_Å": 4.89, "neighbours": 1.33, "spins": "opposed", "J_meV": 35.8}, {"pair": "Mn–Mn", "distance_Å": 4.89, "neighbours": 4, "spins": "opposed", "J_meV": -11.5}, {"pair": "Mn–Mn", "distance_Å": 4.89, "neighbours": 0.667, "spins": "opposed", "J_meV": 11.2}, {"pair": "Mn–Mn", "distance_Å": 4.93, "neighbours": 6, "spins": "parallel", "J_meV": {"from": -24.1, "to": 40.7}}, {"pair": "Mn–Mn", "distance_Å": 6.52, "neighbours": 2.67, "spins": "parallel", "J_meV": 11.8}, {"pair": "Mn–Mn", "distance_Å": 6.52, "neighbours": 5.33, "spins": "opposed", "J_meV": 1.2}, {"pair": "Mn–Mn", "distance_Å": 7.4, "neighbours": 1.33, "spins": "parallel", "J_meV": -9.9}, {"pair": "Mn–Mn", "distance_Å": 7.4, "neighbours": 2.67, "spins": "opposed", "J_meV": 0.0}]}, "structure": {"cell": {"a": 4.931, "c": 11.923}, "sites": [["Ta", "6c", 0, 0, 0.3758], ["Mn", "9d", 0.5, 0, 0.5], ["Ni", "3a", 0, 0, 0]], "relaxed_in": "r²SCAN", "starting_structure": "a calculated one from the Alexandria database"}, "ground_state": {"method": "r²SCAN", "program": "dft", "energy_above_hull_meV_per_atom": 63, "magnetic_order": "antiferromagnetic"}, "notes_on_the_results": {"notes": ["In this calculation it is a metal.", "All of one atom's couplings add up to: Mn −1.95 meV. In such a sum each counts as positive where it favours this order. The model fades them out between 12 and 24 Å, and each sum is of the faded ones, though the chief couplings are given whole. Couplings that aren't listed change these sums markedly. Pairs that the crystal's symmetry relates have different couplings in this order, which no Heisenberg model on a rigid lattice would give. One cause may be that the order strains the cell, so that the pairs' lengths differ from those listed by up to 0.10 Å. The couplings are therefore averaged, and then add up to: Mn +48.9 meV. In the model, parallel spins lie 42 meV per spin above this order, with the structure held.", "Cooled in UppASD, the model ends in a spiral or canted state, 65 meV per spin below this order. That gain is 72.6% of the cooled state's energy. In that state the Mn–Mn pairs at 4.89 Å that are opposed in this order have a mean cosine of +0.33, and the Mn–Mn pairs at 4.93 Å that are parallel in this order have a mean cosine of −0.33. That is for the averaged couplings. With those that were calculated, a small turn lowers this order's energy markedly, so a canted state or another order may lie lower.", "In a classical Monte Carlo (UppASD) the cooled state orders at 419 K, against 691 K in mean field. Since that state isn't the collinear order that was calculated, neither of its temperatures is given as a value. Couplings from small turns may not hold so far from the calculated order, so they suggest only that turning some spins would lower it.", "The response is on a k-mesh of 500 points, with a smearing of 0.1 eV.", "A metal's distant couplings converge slowly. In our test on 142 metals of up to 16 atoms, by the force theorem, a k-mesh 1.5 times as fine, with the couplings faded out by 36 Å, changed the mean-field temperature by a median 1%. It changed those stiffnesses and magnon speeds that we would give as values by a median 3%, and one in ten by over 14%, and it reversed the order's stability against small turns in 9 of the metals.", "The remaining notes are on the crystal's structure and ground state.", "A non-collinear magnetic order, of which none was calculated, is likely to be lower.", "In its magnetic order, a distortion strains the crystal by up to 1.7%, which is averaged out in the structure that is given."]}, "run_times": {"this_property": ["r²SCAN single point (12 atoms, 96 k-points, spin-polarised, light settings): 23 s on 4 vCPUs (Intel Xeon).", "r²SCAN single point with exchange couplings (12 atoms, 500 k-points, spin-polarised): 2.0 h on 16 vCPUs (Intel Xeon).", "UppASD, classical Heisenberg Monte Carlo temperature scan with the model's ground state (6 spins and 6,190 couplings per cell, supercells of some thousands of spins): 18 min on 4 vCPUs (Intel Xeon).", "Together these used 32 vCPU-hours."]}}